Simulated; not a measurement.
{"formula": "Bi", "space_group": "R-3m", "property": "relaxed structure and ground state", "method": {"name": "LAK", "program": "VASP 6.6.1", "in_general": "The crystal is relaxed with density functional theory in VASP, a plane-wave PAW code, using LAK, a meta-GGA functional, with spin. DFT starts from a learned potential's guess (PET-MAD or PET-OMat) where that lies near the starting structure, and from the starting structure too where the guess goes far. A few collinear magnetic orders are tried wherever a moment survives, and the relaxation keeps the starting symmetry unless such an order lowers it. All this is at 0 K, for perfectly ordered crystals, without zero-point energy, spin–orbit coupling, a Hubbard U or long-range dispersion forces. VASP gives the energies, forces and stresses, and our own optimiser moves the atoms and the cell, with the stress corrected for the finite cutoff."}, "values": {"volume_Å3_per_atom": 42.47, "density_g_per_cm3": 8.17, "formation_energy_eV_per_atom": 0.0, "band_gap_eV": 0.0, "magnetic_order": "none"}, "structure": {"cell": {"a": 4.62, "c": 13.785}, "sites": [["Bi", "6c", 0, 0, 0.2259]], "relaxed_in": "LAK", "starting_structure": "a measured one from the Crystallography Open Database", "before_relaxation": {"space_group": "R-3m", "cell": {"a": 4.546, "c": 11.862}, "sites": [["Bi", "6c", 0, 0, 0.2339]]}}, "measured": ["Measured at 298 K: a = 4.546 Å and c = 11.862 Å (Schiferl and Barrett, Journal of Applied Crystallography, 1969; COD 9009658). The relaxed volume is 20.0% larger. In the measured cell, the relaxed fractional coordinates put every atom within 0.10 Å of its measured place."], "notes_on_the_results": {"notes": ["Relaxed Bi: space group R-3m, 2 atoms in the primitive cell, 42.47 Å³ per atom, 8.17 g/cm³", "Neighbours: Bi has 3 Bi at 3.13 Å [trigonal pyramid].", "The strongest bonds, judged by their lengths, form layers, and the shortest contact between those is Bi–Bi at 3.99 Å.", "Formation energy: 0.000 eV per atom, from rhombohedral Bi (space group R-3m).", "Magnetism: no moments survive from a start with parallel spins.", "Band gap (LAK): none, as the valence and conduction bands overlap, by at least 0.24 eV. The density of states at the Fermi level, averaged over about 0.1 eV, is 0.10 per eV per atom."]}, "run_times": {"this_calculation": ["VASP, LAK single point (2 atoms, 4×4×4 k-mesh, spin-polarised, light settings): 41 s on 4 vCPUs (AMD EPYC).", "The learned potential PET-OMat, finite-difference Hessian to precondition DFT's relaxation, 4 runs (2 atoms): 7 to 11 s each on 4 vCPUs (AMD EPYC), summing to 35 s.", "VASP, LAK relaxation, 2 runs (2 atoms): 2.5 min (245 k-points, 4 steps) and 5.1 min (5×5×5 k-mesh, 10 steps) on 4 vCPUs (AMD EPYC).", "VASP, LAK relaxation, 2 runs (2 atoms): 57 s (675 k-points, 3 steps) and 3.6 min (1,600 k-points, 4 steps) on 16 vCPUs.", "VASP, LAK single point with band energies (2 atoms, 675 k-points, bands at 773 k-points): 11 min on 4 vCPUs (AMD EPYC).", "Together these used 2.6 vCPU-hours."]}}